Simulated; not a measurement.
{"formula": "Sr5TeSe4", "space_group": "I4/m", "property": "effective masses", "method": {"name": "r²SCAN+rVV10 without spin–orbit coupling or phonons, as the bare bands' conductivity masses, averaged over each edge's carriers at 300 K", "program": "The DFT code and BoltzTraP2 26.3.1", "known_error": "In our tests against HSE06 with spin–orbit coupling, r²SCAN's mean masses were 8% off for the electrons of 12 semiconductors and 13% off for the holes of nine, which were mostly too light."}, "notes": ["A carrier's mass is the harmonic mean over directions.", "The distance to the next band is the least at one k-point, among the states within 0.1 eV of the edge.", "Spin–orbit coupling on its heavy atoms can change the masses markedly.", "Spin–orbit coupling splits a degenerate valence top, and can make the holes' density-of-states mass lighter.", "Coordinates of k are in the reciprocal axes of the conventional cell.", "The remaining notes are on the crystal's structure and ground state.", "The gap in r²SCAN+rVV10 is typically 20 to 30% too narrow, by our tests.", "With spin–orbit coupling a gap in r²SCAN+rVV10 is usually too narrow, so it needn't be nearer the real one than the gap without."], "values": {"electron_mass_mₑ": 0.39, "electron_masses_by_direction_mₑ": {"in the ab plane": 0.41, "along c": 0.35}, "electron_density_of_states_mass_mₑ": 0.87, "effective_density_of_conduction_states_at_300_K_per_cm3": 2e+19, "conduction_bottom_at": "zone-boundary point k = (0.5, 0.5, 0)", "distance_to_the_next_conduction_band_eV": 0.55, "hole_mass_mₑ": 0.8, "hole_masses_by_direction_mₑ": {"in the ab plane": 0.78, "along c": 0.86}, "hole_density_of_states_mass_mₑ": 1.6, "effective_density_of_valence_states_at_300_K_per_cm3": 4.9e+19, "valence_top_at": "Γ", "distance_to_the_next_valence_band_eV": 0.0}, "structure": {"cell": {"a": 10.001, "c": 6.344}, "sites": [["Sr", "2a", 0, 0, 0], ["Sr", "8h", 0.1907, 0.3953, 0], ["Te", "2b", 0, 0, 0.5], ["Se", "8h", 0.1025, 0.6991, 0]], "relaxed_in": "r²SCAN+rVV10", "starting_structure": "a calculated one from the Alexandria database"}, "ground_state": {"method": "r²SCAN+rVV10", "program": "dft", "energy_above_hull_meV_per_atom": 18, "magnetic_order": "none"}, "notes_on_the_results": {"notes": ["Two bands meet at the valence top."]}, "run_times": {"this_property": ["r²SCAN+rVV10 single point with band energies (10 atoms, 32 k-points, bands at 28 k-points): 18 s on 4 vCPUs (AMD EPYC).", "r²SCAN+rVV10 single point with band energies, 5 runs (10 atoms, 32 k-points): from 12 s (bands at 260 k-points) to 25 s (bands at 150 k-points) on 16 vCPUs (AMD EPYC), summing to 79 s.", "BoltzTraP2, band interpolation and Boltzmann transport (10 atoms, 4 bands, 652 irreducible k-points): 17 s on 4 vCPUs (AMD EPYC).", "Together these used 23 vCPU-minutes."]}}